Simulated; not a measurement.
{"material": "amorphous GeO₂", "defect": "O vacancy", "method": "These results are calculated by density functional theory, in the hybrid HSE06 unless a key names another functional. The film is modelled by 6 periodic cells, with no surface, which were chosen from 11 for a low energy and a wide gap. First the learned potential PET-MAD-S 1.6 quenched them from the melt at about 60 K/ps, with springs to keep hot anions from pairing. r²SCAN then aged each by keeping whichever of over 100 local disturbances lowered it, and r²SCAN+rVV10 relaxed it to zero stress. Plain r²SCAN then relaxed its atoms once more. Each site is a random O atom of a cell. The film only relaxes about the defect, and isn't melted or annealed with it. The search can move the defect by a bond or more, and to another place at each charge. Our plane-wave PAW DFT code relaxed each charge at fixed volume and spin, first in r²SCAN (500 eV) from distorted starts and from the neighbouring charges' structures, and then in HSE06 (450 eV) from the best of those, at the k-point (¼, ¼, ¼), with Γ too for the band edges. Spin–orbit coupling and zero-point motion are left out. Charged cells have Kumagai and Oba's correction, and vertical levels that of Gake et al., both in our own code, with the film's dielectric constants from perturbation theory in r²SCAN, at Γ in one to three of its cells.", "known_error": "In our tests, mostly on vacancies, H and main-group guests in oxides and nitrides, a site's thermodynamic level in HSE06 moved by 0.05 eV in VASP at the same structures (root mean square), by 0.2 in a cell four times as large, and by 0.2 with 60% more starts, which moved a mean of six sites by 0.1. Most hardly moved, and a few by 1 eV or more. Those starts moved HSE06's vertical levels by 0.4 eV, and formation energies in both HSE06 and r²SCAN by 0.2, apart from two sites in Si₃N₄. Where we compared them, HSE06's gaps of such cells lay from about 1.5 eV under measured ones (SiO₂ and AlN) to about 1 over (Nb₂O₅), so whether a level near an edge is in a real film's gap isn't settled.", "check_against_measurements": "In HSE06, eleven vertical levels in amorphous oxides were 0.9 eV from measured absorption, photoemission and detrapping energies (root mean square), which misses our bar of 0.6, though an absorption also has the attraction that these leave out. The error in a change was 1.2 eV, against 2.1 for predicting none. HSE06's thermodynamic levels in two silicate glasses failed against redox potentials in melts: under 80% of pairs were in order, and changes were worse than predicting none. A melt compensates each charge and these cells don't, and the errors follow the defect's charge, by about 1 eV for each unit.", "definitions": "A level is the Fermi level at which two relaxed charges are equal in energy, whatever barrier lies between them. A vertical level keeps the atoms of its first charge, and has no attraction between electron and hole. Each method's edges are its own highest filled and lowest empty levels of the same cell with nothing added. They can be tail states, and they and the film's own traps can lie on the miscoordinated atoms that a fast quench leaves. U is the level at which a charge gains an electron less that at which it loses one. It is given only at sites where every carrier is on or beside the defect, so its mean needn't be the difference of the mean levels. A carrier counts as spread if under about half of it lies in a sphere of 15 atoms' volume. So small a cell can't hold a shallow, hydrogen-like state. A state with no unpaired electron is spin-restricted. Each method has its own state of each charge, which is the lowest that it found, except that one with a spread carrier has to be 0.7 eV lower to count, and one with a carrier trapped elsewhere 0.5 eV. Charges that weren't tried can be lower, as the film itself can trap further carriers. A bond is any contact within 0.45 Å of the covalent radii's sum that no third atom bridges at over 80°. Formation energies have the Fermi level at the method's own valence edge, and exchange atoms with O₂ molecules. They leave out what the glass itself gained, where undoing the defect shows a gain. That as first relaxed is of the vacancy where it was made, with no search. An atom's spin or share is that in its Voronoi cell.", "charges_tried": ["+2", "+1", "0", "−1", "−2"], "site": "6 of 6", "place_angstrom": [8.1, 4.91, 10.01], "bonds_of_the_O_that_was_there_in_r2scan": "Ge at 1.73, Ge at 1.75 Å", "the_host_cells_atoms_by_number_of_bonds_in_r2scan": {"Ge": {"4": 36}, "O": {"2": 72}}, "structure_before_relaxing_made_from_the_r2scan_host": {"lattice_angstrom": [[12.216, -0.336, -0.375], [-0.352, 12.298, 0.174], [-0.378, 0.186, 11.481]], "positions_angstrom": {"Ge1": [4.86, 0.44, 0.19], "Ge2": [6.83, 8.52, 10.1], "Ge3": [-0.54, 3.35, 10.43], "Ge4": [0.73, 9.36, 10.86], "Ge5": [4.32, 2.21, 8.97], "Ge6": [9.07, 8.0, 1.31], "Ge7": [1.39, 0.42, 5.83], "Ge8": [5.92, 10.61, 8.27], "Ge9": [1.84, 3.31, 5.37], "Ge10": [2.24, 6.26, 4.77], "Ge11": [1.4, 2.48, 8.1], "Ge12": [11.34, 9.26, 7.46], "Ge13": [0.03, 0.58, 3.05], "Ge14": [2.13, 7.08, 8.0], "Ge15": [7.05, 9.04, 5.98], "Ge16": [1.27, 8.75, 3.51], "Ge17": [6.58, 1.39, 7.22], "Ge18": [6.08, 2.75, 1.65], "Ge19": [10.29, 5.98, 3.48], "Ge20": [3.29, 4.46, 1.14], "Ge21": [4.14, 5.23, 9.86], "Ge22": [1.81, 9.72, 6.42], "Ge23": [4.03, 10.02, 10.54], "Ge24": [-0.35, 6.58, 10.3], "Ge25": [3.63, 7.49, 2.4], "Ge26": [1.88, 1.79, 1.03], "Ge27": [6.91, 4.95, 11.27], "Ge28": [7.38, 5.02, 2.96], "Ge29": [11.21, 3.07, 3.67], "Ge30": [9.01, 1.97, 5.55], "Ge31": [6.43, 7.96, 3.19], "Ge32": [9.42, 6.96, 6.29], "Ge33": [11.46, 10.01, 1.29], "Ge34": [9.22, 1.82, 8.48], "Ge35": [9.28, 11.52, 6.87], "Ge36": [8.71, 6.24, 9.04], "O37": [11.63, 1.87, 2.5], "O38": [2.03, 3.4, 1.7], "O39": [2.29, 3.55, 7.04], "O40": [2.88, 4.55, 10.86], "O41": [0.54, 10.41, 0.48], "O42": [0.18, 3.42, 8.85], "O43": [-0.02, 9.72, 9.33], "O44": [9.75, 2.62, 7.01], "O45": [10.88, 11.55, 1.84], "O46": [1.59, 0.6, 2.27], "O47": [3.52, 6.52, 8.88], "O48": [2.37, 8.69, 2.14], "O49": [0.56, 1.89, -0.12], "O50": [5.15, 1.23, 10.16], "O51": [9.58, 0.33, 5.34], "O52": [1.99, 6.26, 6.47], "O53": [7.41, 7.42, 8.84], "O54": [8.11, 7.6, -0.08], "O55": [2.33, 1.67, 4.97], "O56": [-0.35, 4.98, 11.04], "O57": [7.47, 2.04, 8.59], "O58": [10.27, 6.95, 2.03], "O59": [6.99, 3.31, 3.04], "O60": [6.51, 3.29, 11.62], "O61": [4.78, 3.91, 1.82], "O62": [9.41, 0.08, 8.22], "O63": [2.63, 1.84, 9.15], "O64": [5.15, 8.23, 2.01], "O65": [6.4, 11.95, 7.29], "O66": [4.89, 1.72, 7.39], "O67": [8.73, 5.37, 3.98], "O68": [9.08, 5.65, 7.42], "O69": [2.01, 11.43, 6.69], "O70": [8.31, 10.18, 6.35], "O71": [6.22, 6.23, 3.46], "O72": [10.04, 9.28, 0.63], "O73": [10.02, 8.15, 7.45], "O74": [4.78, 3.89, 8.95], "O75": [5.81, 9.23, 7.19], "O76": [5.75, 1.04, 1.59], "O77": [2.24, 9.49, 4.76], "O78": [9.56, 2.81, 4.15], "O79": [-0.15, 12.2, 4.83], "O80": [3.34, 1.26, 0.28], "O81": [10.88, 10.87, 7.05], "O82": [10.2, 6.75, 9.81], "O83": [3.65, 7.04, 4.11], "O84": [11.3, 4.65, 2.97], "O85": [0.3, 7.75, 11.42], "O86": [0.6, 6.76, 8.8], "O87": [2.43, 4.57, 4.33], "O88": [7.99, 8.47, 2.6], "O89": [4.17, 11.19, 11.86], "O90": [10.01, 2.49, 9.87], "O91": [5.13, 8.65, 10.6], "O92": [2.62, 8.74, 7.64], "O93": [0.89, 7.09, 3.99], "O94": [7.26, 2.0, 5.72], "O95": [0.08, 3.34, 5.4], "O96": [2.45, 9.33, 10.61], "O97": [4.36, 10.87, 9.03], "O98": [10.63, 6.73, 5.05], "O99": [-0.19, 9.58, 3.14], "O100": [7.88, 5.41, 1.32], "O101": [7.87, 7.52, 5.71], "O102": [6.14, 9.1, 4.48], "O103": [7.12, 10.16, 9.5], "O104": [0.17, 9.12, 6.52], "O105": [5.48, 5.87, 10.8], "O106": [0.64, 1.18, 7.22], "O107": [3.06, 6.14, 1.46]}}, "gap_in_hse06_ev": 5.16, "gap_in_r2scan_ev": 3.88, "levels": [{"charges": "+2/+1", "above_valence_edge_in_hse06_ev": 2.67, "below_conduction_edge_in_hse06_ev": 2.49, "above_valence_edge_in_r2scan_ev": 1.68}, {"charges": "+1/0", "above_valence_edge_in_hse06_ev": 2.01, "below_conduction_edge_in_hse06_ev": 3.14, "above_valence_edge_in_r2scan_ev": 1.16}, {"charges": "0/−1", "above_valence_edge_in_hse06_ev": 5.65, "below_conduction_edge_in_hse06_ev": -0.49, "above_valence_edge_in_r2scan_ev": 4.65, "notes_on_hse06": ["Here it lies above the conduction edge, so charge −1 is at best metastable."]}, {"charges": "−1/−2", "above_valence_edge_in_hse06_ev": 3.82, "below_conduction_edge_in_hse06_ev": 1.33, "above_valence_edge_in_r2scan_ev": 2.9}, {"charges": "+2/0", "above_valence_edge_in_hse06_ev": 2.34, "below_conduction_edge_in_hse06_ev": 2.82, "above_valence_edge_in_r2scan_ev": 1.42}, {"charges": "0/−2", "above_valence_edge_in_hse06_ev": 4.74, "below_conduction_edge_in_hse06_ev": 0.42, "above_valence_edge_in_r2scan_ev": 3.78}], "vertical_levels": [{"from_charge": "+1", "to_charge": "+2", "above_valence_edge_in_hse06_ev": -0.48, "below_conduction_edge_in_hse06_ev": 5.64, "notes_on_hse06": ["Here it lies within the valence band."]}, {"from_charge": "+1", "to_charge": "0", "above_valence_edge_in_hse06_ev": 3.59, "below_conduction_edge_in_hse06_ev": 1.57}, {"from_charge": "0", "to_charge": "+1", "above_valence_edge_in_hse06_ev": 0.4, "below_conduction_edge_in_hse06_ev": 4.76}, {"from_charge": "−1", "to_charge": "0", "above_valence_edge_in_hse06_ev": 4.38, "below_conduction_edge_in_hse06_ev": 0.77}, {"from_charge": "−2", "to_charge": "−1", "above_valence_edge_in_hse06_ev": 3.06, "below_conduction_edge_in_hse06_ev": 2.1}], "u_by_charge_in_hse06_ev": {"+1": -0.66, "0": 3.64, "−1": -1.83}, "neutral_formation_energy_as_first_relaxed_in_hse06_ev": 3.18, "neutral_formation_energy_as_first_relaxed_in_r2scan_ev": 3.28, "states_in_hse06": [{"charge": "+2", "unpaired_electrons": 0, "lowest_of_the_charges_tried_at_fermi_levels": "below 2.34 eV", "formation_energy_in_hse06_ev": -2.2, "formation_energy_in_r2scan_ev": -0.18, "correction_included_in_hse06_ev": 0.73, "unpaired_electrons_tried_in_either_method": [0], "starts": {"HSE06": 1, "r²SCAN": 10}, "largest_force_ev_per_angstrom": 0.027, "relaxed_positions_of_atoms_that_moved_over_0.15_angstrom": {"Ge2": [6.91, 8.4, 10.04], "Ge10": [2.06, 6.19, 4.68], "Ge12": [11.37, 9.43, 7.7], "Ge15": [7.08, 9.23, 5.88], "Ge16": [1.17, 8.81, 3.39], "Ge18": [6.21, 2.66, 1.74], "Ge19": [11.06, 6.26, 3.15], "Ge20": [3.41, 4.51, 0.85], "Ge21": [4.28, 5.28, 9.54], "Ge22": [1.61, 9.67, 6.44], "Ge23": [4.17, 9.94, 10.57], "Ge26": [1.99, 1.59, 0.94], "Ge27": [6.37, 4.99, 11.82], "Ge28": [7.13, 5.07, 3.34], "Ge32": [8.99, 6.47, 5.47], "Ge36": [9.27, 7.0, 8.48], "O38": [2.65, 3.13, 1.5], "O40": [2.95, 4.88, 10.61], "O43": [0.38, 9.93, 9.29], "O47": [3.69, 6.43, 8.41], "O50": [5.13, 1.46, 10.37], "O52": [1.64, 6.36, 6.33], "O53": [7.58, 7.29, 8.82], "O56": [-0.08, 4.95, 11.14], "O58": [10.34, 6.87, 1.7], "O59": [6.58, 3.39, 3.27], "O60": [6.95, 3.33, 11.93], "O61": [5.16, 4.12, 1.15], "O63": [2.63, 2.03, 9.24], "O66": [4.89, 1.53, 7.49], "O67": [8.43, 5.15, 4.47], "O68": [9.39, 5.97, 7.07], "O71": [6.04, 6.37, 3.74], "O72": [9.89, 9.37, 0.63], "O73": [9.98, 8.57, 8.26], "O74": [4.89, 3.84, 8.84], "O76": [5.55, 1.09, 1.67], "O77": [2.0, 9.38, 4.77], "O80": [3.15, 0.53, 0.19], "O82": [10.26, 6.17, 9.65], "O83": [3.4, 7.09, 4.09], "O84": [11.21, 4.59, 2.83], "O85": [0.2, 7.84, 11.33], "O86": [0.78, 6.71, 8.88], "O87": [2.24, 4.53, 4.25], "O88": [8.04, 8.27, 2.66], "O89": [4.55, 11.12, 11.83], "O91": [5.2, 8.51, 10.49], "O93": [0.66, 7.05, 3.75], "O96": [2.57, 9.3, 10.85], "O98": [10.46, 6.92, 4.62], "O99": [-0.34, 9.5, 3.03], "O100": [7.56, 5.56, 1.67], "O101": [7.74, 7.64, 5.57], "O102": [6.2, 9.36, 4.37], "O104": [-0.01, 9.07, 6.7], "O105": [5.71, 5.84, 10.48]}}, {"charge": "+1", "unpaired_electrons": 1, "carriers": "on or beside the defect", "formation_energy_in_hse06_ev": 0.47, "formation_energy_in_r2scan_ev": 1.5, "correction_included_in_hse06_ev": 0.23, "O_atoms_that_moved_over_1.2_angstrom_and_may_have_moved_the_defect": 2, "atoms_with_most_spin": [{"atom": "Ge27", "spin": 0.58, "from_where_the_vacancy_was_made_angstrom": 1.6, "bonds": "O at 1.75, O at 1.81, O at 1.96 Å"}, {"atom": "O105", "spin": 0.13, "from_where_the_vacancy_was_made_angstrom": 2.7, "bonds": "Ge at 1.76, Ge at 1.81 Å"}], "unpaired_electrons_tried_in_either_method": [1], "starts": {"HSE06": 1, "r²SCAN": 19}, "largest_force_ev_per_angstrom": 0.017, "relaxed_positions_of_atoms_that_moved_over_0.15_angstrom": {"Ge6": [9.15, 8.09, 1.11], "Ge12": [11.28, 9.47, 7.68], "Ge14": [2.07, 7.01, 7.84], "Ge15": [7.14, 9.27, 5.86], "Ge16": [1.18, 8.55, 3.38], "Ge18": [6.13, 2.84, 1.45], "Ge19": [10.06, 5.72, 2.77], "Ge20": [3.33, 4.52, 0.95], "Ge21": [4.11, 5.5, 9.79], "Ge22": [1.53, 9.63, 6.38], "Ge25": [3.77, 7.52, 2.53], "Ge27": [6.59, 4.34, 10.26], "Ge28": [7.17, 4.98, 3.49], "Ge30": [9.01, 2.21, 5.65], "Ge31": [6.59, 8.18, 3.05], "Ge32": [8.77, 6.25, 5.61], "Ge34": [9.19, 2.0, 8.57], "Ge35": [9.31, 11.74, 6.88], "Ge36": [9.23, 7.07, 8.47], "O37": [11.24, 1.69, 2.54], "O38": [2.18, 3.38, 1.54], "O40": [2.7, 5.24, 10.76], "O43": [0.25, 9.9, 9.3], "O44": [9.65, 2.88, 7.13], "O46": [1.53, 0.8, 2.41], "O47": [3.61, 6.36, 8.4], "O51": [9.7, 0.62, 5.42], "O52": [1.71, 6.25, 6.33], "O53": [7.53, 7.26, 8.86], "O54": [7.94, 7.63, -0.02], "O56": [-0.19, 4.96, 11.13], "O57": [7.43, 2.25, 8.68], "O58": [10.33, 6.88, 1.51], "O59": [6.32, 3.53, 3.04], "O60": [6.97, 3.43, 11.71], "O61": [4.76, 3.56, 0.68], "O62": [9.33, 0.28, 8.23], "O63": [2.58, 2.17, 9.31], "O64": [5.18, 8.4, 2.01], "O65": [6.37, 12.08, 7.46], "O66": [4.87, 1.89, 7.46], "O67": [7.67, 4.96, 5.17], "O68": [9.44, 5.93, 7.17], "O69": [1.88, 11.32, 6.65], "O70": [8.34, 10.45, 6.25], "O71": [6.29, 6.48, 3.38], "O72": [10.09, 9.35, 0.39], "O73": [9.83, 8.67, 8.14], "O74": [4.91, 3.87, 9.36], "O75": [5.86, 9.38, 7.04], "O77": [1.91, 9.39, 4.72], "O78": [9.55, 3.14, 4.29], "O80": [3.23, 0.8, 0.33], "O81": [10.88, 11.07, 7.19], "O82": [10.21, 6.36, 9.72], "O83": [3.67, 7.15, 4.25], "O84": [11.26, 4.48, 2.6], "O87": [2.61, 4.5, 4.35], "O88": [8.21, 8.51, 2.53], "O89": [4.41, 11.12, 11.84], "O90": [9.97, 2.63, 9.99], "O91": [5.1, 8.51, 10.4], "O92": [2.47, 8.68, 7.51], "O93": [0.93, 6.86, 3.78], "O95": [0.14, 3.33, 5.2], "O96": [2.55, 9.26, 10.72], "O98": [10.01, 6.4, 4.38], "O99": [-0.29, 9.33, 2.95], "O100": [8.48, 5.09, 2.35], "O101": [7.9, 7.72, 5.84], "O102": [6.36, 9.36, 4.31], "O104": [-0.12, 9.12, 6.66], "O105": [5.66, 5.87, 10.53], "O107": [3.55, 5.93, 1.86]}}, {"charge": "0", "unpaired_electrons": 0, "carriers": "on or beside the defect", "lowest_of_the_charges_tried_at_fermi_levels": "above 2.34 eV and below 4.74 eV", "formation_energy_in_hse06_ev": 2.49, "formation_energy_in_r2scan_ev": 2.66, "O_atoms_that_moved_over_1.2_angstrom_and_may_have_moved_the_defect": 3, "other_minima": [{"uncorrected_energy_over_this_in_hse06_ev": 0.7, "unpaired_electrons": 0}], "unpaired_electrons_tried_in_either_method": [0, 2], "starts": {"HSE06": 2, "r²SCAN": 35}, "largest_force_ev_per_angstrom": 0.022, "relaxed_positions_of_atoms_that_moved_over_0.15_angstrom": {"Ge6": [9.12, 8.07, 1.14], "Ge12": [11.27, 9.42, 7.65], "Ge15": [7.15, 9.26, 5.88], "Ge16": [1.17, 8.52, 3.39], "Ge18": [6.13, 2.89, 1.43], "Ge19": [10.02, 5.71, 2.83], "Ge20": [3.33, 4.5, 0.91], "Ge21": [4.15, 5.39, 9.77], "Ge22": [1.52, 9.63, 6.37], "Ge25": [3.76, 7.47, 2.53], "Ge27": [7.14, 4.74, 10.48], "Ge28": [7.09, 5.01, 3.53], "Ge29": [11.09, 3.03, 3.57], "Ge30": [8.97, 2.18, 5.64], "Ge31": [6.55, 8.21, 3.08], "Ge32": [8.74, 6.21, 5.65], "Ge34": [9.18, 1.95, 8.56], "Ge35": [9.34, 11.72, 6.87], "Ge36": [9.2, 7.07, 8.51], "O37": [11.15, 1.65, 2.53], "O38": [2.13, 3.41, 1.54], "O40": [2.69, 5.21, 10.74], "O43": [0.21, 9.86, 9.3], "O44": [9.63, 2.85, 7.12], "O46": [1.48, 0.83, 2.42], "O47": [3.64, 6.53, 8.56], "O48": [2.37, 8.47, 2.12], "O51": [9.68, 0.6, 5.41], "O52": [1.79, 6.24, 6.4], "O58": [10.32, 6.89, 1.6], "O59": [6.2, 3.6, 3.05], "O60": [7.02, 3.57, 11.86], "O61": [4.67, 3.44, 0.65], "O62": [9.42, 0.24, 8.23], "O63": [2.53, 1.94, 9.22], "O64": [5.14, 8.43, 2.06], "O65": [6.44, 12.02, 7.43], "O67": [7.62, 4.94, 5.19], "O68": [9.36, 5.89, 7.23], "O69": [1.81, 11.32, 6.65], "O70": [8.38, 10.41, 6.23], "O71": [6.24, 6.52, 3.44], "O72": [10.07, 9.31, 0.39], "O73": [9.8, 8.64, 8.08], "O75": [5.9, 9.34, 7.09], "O76": [5.88, 1.15, 1.51], "O77": [1.92, 9.4, 4.7], "O78": [9.49, 3.11, 4.29], "O80": [3.2, 0.79, 0.39], "O81": [10.9, 11.02, 7.13], "O82": [10.22, 6.43, 9.76], "O83": [3.64, 7.13, 4.26], "O84": [11.19, 4.45, 2.59], "O87": [2.56, 4.49, 4.37], "O88": [8.15, 8.55, 2.5], "O89": [4.41, 11.19, 11.84], "O90": [9.96, 2.6, 9.97], "O92": [2.47, 8.71, 7.51], "O93": [0.89, 6.86, 3.87], "O95": [0.08, 3.33, 5.17], "O98": [10.02, 6.32, 4.47], "O99": [-0.29, 9.33, 2.96], "O100": [8.41, 5.18, 2.41], "O101": [7.9, 7.71, 5.75], "O102": [6.35, 9.4, 4.34], "O104": [-0.12, 9.07, 6.64], "O105": [5.61, 5.79, 10.62], "O107": [3.63, 5.88, 1.87]}}, {"charge": "−1", "unpaired_electrons": 1, "carriers": "on or beside the defect", "formation_energy_in_hse06_ev": 8.14, "formation_energy_in_r2scan_ev": 7.31, "correction_included_in_hse06_ev": 0.29, "O_atoms_that_moved_over_1.2_angstrom_and_may_have_moved_the_defect": 5, "atoms_with_most_spin": [{"atom": "Ge27", "spin": 0.69, "from_where_the_vacancy_was_made_angstrom": 1.9, "bonds": "O at 1.85 Å"}], "other_minima": [{"uncorrected_energy_over_this_in_hse06_ev": -0.27, "unpaired_electrons": 1, "carriers": "some trapped elsewhere in the film"}], "unpaired_electrons_tried_in_either_method": [1], "starts": {"HSE06": 2, "r²SCAN": 33}, "largest_force_ev_per_angstrom": 0.013, "relaxed_positions_of_atoms_that_moved_over_0.15_angstrom": {"Ge1": [4.7, 0.54, 0.37], "Ge2": [6.66, 7.99, 10.0], "Ge4": [1.01, 9.35, 10.85], "Ge5": [4.37, 2.49, 9.17], "Ge6": [9.11, 7.98, 0.97], "Ge8": [5.85, 10.41, 8.27], "Ge9": [1.73, 3.17, 5.29], "Ge10": [2.0, 6.08, 4.53], "Ge12": [11.38, 9.41, 7.79], "Ge14": [1.95, 6.84, 7.61], "Ge15": [7.13, 9.3, 5.88], "Ge16": [1.05, 8.51, 3.29], "Ge17": [6.51, 1.33, 7.47], "Ge18": [6.16, 2.87, 1.7], "Ge19": [10.02, 5.72, 2.8], "Ge20": [3.72, 4.66, 0.68], "Ge21": [4.28, 5.61, 9.34], "Ge22": [1.49, 9.53, 6.33], "Ge23": [4.31, 10.03, 10.86], "Ge24": [-0.18, 6.46, 10.27], "Ge27": [8.35, 4.12, 11.77], "Ge28": [7.08, 5.06, 3.63], "Ge29": [10.93, 2.9, 3.62], "Ge30": [8.89, 2.09, 5.75], "Ge31": [6.57, 8.27, 3.03], "Ge32": [8.79, 6.33, 5.66], "Ge33": [11.48, 9.93, 1.09], "Ge34": [9.15, 1.92, 8.65], "Ge35": [9.33, 11.64, 7.05], "Ge36": [9.32, 6.98, 8.56], "O37": [10.92, 1.51, 2.61], "O38": [2.64, 3.43, 1.26], "O39": [2.01, 3.63, 6.95], "O40": [3.01, 5.34, 10.53], "O42": [-0.05, 3.15, 8.87], "O43": [0.52, 9.85, 9.25], "O44": [9.55, 2.81, 7.2], "O45": [11.13, 11.52, 1.67], "O46": [1.45, 1.31, 2.59], "O47": [3.4, 5.96, 7.89], "O49": [0.48, 1.95, 0.06], "O50": [5.02, 1.57, 10.49], "O51": [9.62, 0.51, 5.57], "O52": [1.31, 6.26, 6.1], "O53": [7.63, 6.99, 8.77], "O54": [8.14, 7.24, -0.22], "O55": [2.44, 1.58, 5.14], "O56": [0.01, 4.91, 11.06], "O57": [7.41, 2.05, 8.81], "O58": [10.32, 6.82, 1.51], "O59": [6.12, 3.66, 3.29], "O60": [7.38, 2.79, 12.62], "O61": [5.34, 4.03, 0.67], "O62": [9.44, 0.21, 8.4], "O63": [2.63, 2.4, 9.35], "O64": [5.04, 8.55, 2.24], "O65": [6.44, 11.93, 7.63], "O66": [4.83, 1.72, 7.67], "O67": [7.7, 5.01, 5.26], "O68": [9.7, 6.07, 7.1], "O69": [1.92, 11.21, 6.56], "O70": [8.42, 10.29, 6.47], "O71": [6.25, 6.59, 3.45], "O72": [10.04, 9.32, 0.34], "O73": [10.03, 8.58, 8.47], "O74": [5.07, 4.08, 9.09], "O75": [5.66, 9.47, 6.8], "O76": [5.27, 1.36, 1.81], "O77": [1.79, 9.28, 4.66], "O78": [9.36, 3.02, 4.38], "O80": [2.96, 0.66, 0.33], "O81": [10.92, 11.01, 7.32], "O82": [10.3, 6.15, 9.74], "O83": [3.46, 6.99, 4.2], "O84": [11.16, 4.41, 2.79], "O85": [0.37, 7.77, 11.27], "O86": [0.63, 6.63, 8.73], "O87": [2.32, 4.39, 4.22], "O88": [8.13, 8.5, 2.32], "O89": [4.39, 11.35, 12.01], "O90": [9.93, 2.65, 10.04], "O91": [5.62, 8.97, 11.2], "O92": [2.45, 8.51, 7.37], "O93": [0.74, 6.8, 3.54], "O94": [7.15, 1.92, 5.95], "O95": [-0.01, 3.01, 5.17], "O96": [2.74, 9.26, 10.91], "O97": [4.42, 10.69, 9.22], "O98": [9.93, 6.53, 4.35], "O99": [-0.39, 9.34, 2.9], "O100": [8.39, 5.12, 2.44], "O101": [7.77, 7.7, 5.85], "O102": [6.6, 9.53, 4.24], "O103": [7.06, 9.53, 9.15], "O104": [-0.18, 9.1, 6.69], "O105": [5.23, 6.96, 9.73], "O106": [0.88, 1.05, 7.36], "O107": [3.52, 6.04, 1.68]}}, {"charge": "−2", "unpaired_electrons": 0, "carriers": "on or beside the defect", "lowest_of_the_charges_tried_at_fermi_levels": "above 4.74 eV", "formation_energy_in_hse06_ev": 11.96, "formation_energy_in_r2scan_ev": 10.22, "correction_included_in_hse06_ev": 1.02, "O_atoms_that_moved_over_1.2_angstrom_and_may_have_moved_the_defect": 5, "unpaired_electrons_tried_in_either_method": [0], "starts": {"HSE06": 1, "r²SCAN": 41}, "largest_force_ev_per_angstrom": 0.017, "relaxed_positions_of_atoms_that_moved_over_0.15_angstrom": {"Ge1": [5.04, 0.44, 0.22], "Ge2": [6.72, 7.87, 9.94], "Ge3": [-0.53, 3.69, 11.16], "Ge4": [0.94, 9.68, 10.86], "Ge6": [9.18, 8.06, 1.04], "Ge7": [1.29, 0.54, 6.1], "Ge8": [5.79, 10.27, 8.18], "Ge9": [1.56, 3.43, 5.68], "Ge11": [1.14, 2.65, 8.51], "Ge12": [11.53, 9.52, 7.74], "Ge13": [0.19, 0.69, 3.15], "Ge14": [2.26, 7.16, 7.81], "Ge16": [1.25, 8.64, 3.37], "Ge17": [6.23, 1.07, 7.08], "Ge18": [6.65, 2.79, 1.49], "Ge19": [10.12, 5.84, 2.83], "Ge20": [4.05, 4.49, 0.75], "Ge21": [4.54, 5.46, 9.39], "Ge22": [1.68, 9.75, 6.35], "Ge23": [4.3, 9.98, 10.69], "Ge24": [0.1, 6.65, 10.44], "Ge25": [3.79, 7.38, 2.48], "Ge26": [2.31, 1.7, 1.13], "Ge27": [8.76, 3.54, 10.9], "Ge28": [7.31, 4.88, 3.6], "Ge29": [11.02, 3.01, 3.73], "Ge30": [8.76, 1.81, 5.59], "Ge31": [6.63, 8.01, 3.07], "Ge32": [8.92, 6.21, 5.69], "Ge34": [8.81, 1.46, 8.55], "Ge35": [9.19, 11.36, 6.87], "Ge36": [9.6, 6.99, 8.58], "O38": [3.26, 3.13, 1.49], "O39": [1.82, 3.82, 7.35], "O40": [3.31, 5.12, 10.59], "O41": [0.59, 10.66, 0.46], "O42": [-0.18, 3.31, 9.36], "O43": [0.56, 10.24, 9.25], "O44": [9.41, 2.35, 7.13], "O45": [11.11, 11.62, 1.93], "O46": [1.83, 0.91, 2.62], "O47": [3.77, 6.43, 8.17], "O48": [2.47, 8.49, 2.13], "O49": [0.92, 2.12, 0.24], "O50": [5.09, 1.56, 10.28], "O51": [9.35, 0.17, 5.36], "O52": [1.62, 6.47, 6.35], "O53": [7.92, 7.19, 8.71], "O54": [8.16, 7.45, -0.16], "O55": [2.23, 1.84, 5.37], "O56": [0.57, 5.23, 11.27], "O57": [7.08, 1.7, 8.45], "O58": [10.44, 6.93, 1.52], "O59": [6.56, 3.39, 3.16], "O60": [7.85, 2.77, 12.31], "O61": [5.74, 4.05, 0.65], "O62": [9.1, -0.24, 8.23], "O63": [2.58, 2.2, 9.4], "O65": [6.16, 11.65, 7.15], "O66": [4.57, 1.48, 7.42], "O67": [8.0, 4.78, 5.21], "O68": [9.87, 6.06, 7.11], "O70": [8.43, 9.87, 6.42], "O72": [10.05, 9.48, 0.53], "O73": [10.3, 8.6, 8.5], "O74": [4.92, 3.9, 8.67], "O75": [5.66, 9.04, 6.93], "O76": [5.85, 1.24, 1.55], "O77": [2.02, 9.5, 4.67], "O78": [9.38, 2.69, 4.23], "O79": [-0.18, 12.4, 4.98], "O80": [3.32, 0.46, 0.43], "O82": [10.59, 6.13, 9.73], "O84": [11.21, 4.5, 2.85], "O85": [0.24, 8.15, 11.34], "O86": [0.98, 7.07, 8.97], "O87": [2.26, 4.51, 4.52], "O88": [8.21, 8.37, 2.46], "O89": [4.83, 11.26, 11.78], "O90": [9.25, 1.92, 10.12], "O91": [5.15, 8.49, 10.74], "O92": [2.7, 8.82, 7.41], "O93": [0.84, 6.99, 3.8], "O94": [7.0, 1.74, 5.64], "O95": [-0.19, 3.38, 5.51], "O96": [2.64, 9.6, 11.02], "O97": [4.37, 10.7, 9.08], "O98": [10.02, 6.6, 4.39], "O99": [-0.19, 9.45, 2.94], "O100": [8.55, 5.17, 2.41], "O101": [7.63, 7.33, 5.8], "O102": [6.46, 9.23, 4.3], "O103": [6.97, 9.58, 9.26], "O104": [0.06, 9.15, 6.7], "O105": [5.97, 6.23, 9.88], "O106": [0.62, 1.25, 7.55], "O107": [3.6, 5.86, 1.71]}}]}